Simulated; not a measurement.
{"formula": "BaAg2GeTe3S", "space_group": "P1", "property": "electric field gradients and quadrupole couplings", "method": {"name": "r²SCAN+rVV10", "program": "dft", "known_error": "In our tests on 74 crystals, 83 quadrupole couplings of various elements lay typically 10% from the measured ones, and within 25% four times in five, though small ones can be far off."}, "notes": ["The gradients are for atoms at rest. Vzz is the tensor's principal value of largest size. A coupling is the size of eQVzz/h, for the isotope's tabulated quadrupole moment Q (Stone, IAEA, INDC(NDS)-0833, 2021). A site's number counts its element's sites in the structure's order.", "Spin–orbit coupling is left out, which can move the gradients at and beside Te. In our tests it moved some heavy elements' by next to nothing, and Bi's in Bi₂Se₃ by over half.", "The remaining notes are on the crystal's structure and ground state.", "r²SCAN+rVV10 puts Cu's and Ag's filled d levels too high, so such a compound's gap is typically 0.6 to 1.1 eV too narrow, and can close."], "caution": "The crystal's structure or ground state is in some doubt; see the notes after the results.", "values": {"sites": {"Ag1": {"Vzz_1e21_V_per_m2": -10.0, "asymmetry": 0.65}, "Ag2": {"Vzz_1e21_V_per_m2": -4.59, "asymmetry": 0.44}, "Ba": {"Vzz_1e21_V_per_m2": 2.94, "asymmetry": 0.59, "isotope": "137Ba", "quadrupole_coupling_size_MHz": 16.8, "highest_NQR_line_MHz": 8.87}, "Ge": {"Vzz_1e21_V_per_m2": 1.68, "asymmetry": 0.69, "isotope": "73Ge", "quadrupole_coupling_size_MHz": 7.94, "highest_NQR_line_MHz": 1.27}, "Te1": {"Vzz_1e21_V_per_m2": 45.9, "asymmetry": 0.65}, "Te2": {"Vzz_1e21_V_per_m2": 42.3, "asymmetry": 0.63}, "Te3": {"Vzz_1e21_V_per_m2": 47.4, "asymmetry": 0.57}, "S": {"Vzz_1e21_V_per_m2": 12.7, "asymmetry": 0.67, "Vzz_axis": "towards a neighbouring Ge", "isotope": "33S", "quadrupole_coupling_size_MHz": 21.2, "highest_NQR_line_MHz": 11.4}}}, "structure": {"cell": {"a": 6.524, "b": 7.013, "c": 6.829, "alpha": 114.2, "beta": 114.47, "gamma": 98.97}, "sites": [["Ag", "1a", 0, 0, 0], ["Ag", "1a", 0.2542, 0.241, 0.8432], ["Ba", "1a", 0.2477, 0.6668, 0.5414], ["Ge", "1a", 0.6744, 0.2162, 0.5119], ["Te", "1a", 0.6694, 0.2011, 0.1248], ["Te", "1a", 0.7518, 0.8579, 0.4951], ["Te", "1a", 1.0478, 0.5688, 0.9251], ["S", "1a", 0.3159, 0.2054, 0.4721]], "relaxed_in": "r²SCAN+rVV10", "starting_structure": "a calculated one from the Open Quantum Materials Database"}, "ground_state": {"method": "r²SCAN+rVV10", "program": "dft", "energy_above_hull_meV_per_atom": 49, "magnetic_order": "none"}, "notes_on_the_results": {"notes": ["By Löwdin's projections, S's p orbital along the axis of Vzz holds 1.32 electrons, and the two across it 1.71 each on average. These counts move charge from anions to cations, so they compare only between sites with like neighbours, and to about 0.03 electron. In our tests such counts followed large changes of a gradient, but not always those of about 10%.", "The remaining notes are on the crystal's structure and ground state.", "The crystal's relaxation moved far from the starting structure."]}, "run_times": {"this_property": ["r²SCAN+rVV10 single point with electric field gradients (8 atoms, 180 k-points): 19 s on 16 vCPUs (AMD EPYC).", "r²SCAN+rVV10 single point (8 atoms, 180 k-points): 27 s on 16 vCPUs (AMD EPYC).", "Together these used 12 vCPU-minutes."]}}